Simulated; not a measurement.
{"formula": "Ag7Zn3", "space_group": "C2/m", "property": "relaxed structure and formation energy", "method": {"name": "r²SCAN", "program": "dft", "known_error": "On alloys and other crystals with few anions or none in our tests, it missed measured formation enthalpies by 0.05 eV per atom and volumes by 1.5% on average. Its competing phases and elements may have used any of our builds. Put on one zero, their energies agreed within 0.13 meV per atom in nine of ten, but about one magnetic run in fifty ended in another state."}, "notes": ["A learned potential took the relaxation's first steps, and DFT finished it. No distortion of lower symmetry was looked for, except any that an order of spins or orbitals brings, so the crystal may be unstable against one.", "The hull is built from a list of measured and predicted phases of these elements, in the same method. Most of those were relaxed by a learned potential and then loosely by DFT, which in a few left the potential's cell as it was.", "In our tests the cohesive energies of 22 transition metals missed by 0.4 eV per atom on average, and a compound carries its elements' errors in proportion.", "The states at the Fermi level are averaged over about 0.1 eV.", "A label such as Ag1 counts that element's sites, in the structure's order.", "The formation energy is relative to fcc Ag and hcp Zn.", "Our list of phases has no other structure of this formula, so none was compared."], "values": {"formation_energy_eV_per_atom": -0.016, "energy_above_hull_meV_per_atom": 17, "cohesive_energy_eV_per_atom": 2.47, "band_gap_eV": 0.0, "states_at_fermi_level_per_eV_per_atom": 0.27, "unenhanced_sommerfeld_coefficient_mJ_per_K2_per_mol_of_atoms": 0.63, "density_g_per_cm3": 9.69, "volume_Å3_per_atom": 16.3, "magnetic_order": "none", "dimensions_of_bonding": 3, "is_polar": false, "nearest_neighbours_Å": {"Ag–Zn": 2.74}, "neighbours": {"Ag1": "4 Zn (2 at 2.79 and 2 at 2.83 Å) and 8 Ag at 2.87 Å [cuboctahedron]", "Ag2": "5 Zn at 2.76 to 2.86 Å and 7 Ag at 2.85 to 2.91 Å [cuboctahedron]", "Ag3": "5 Zn (1 at 2.74, 2 at 2.77 and 2 at 2.96 Å) and 7 Ag at 2.83 to 2.87 Å [cuboctahedron]", "Ag4": "4 Zn (2 at 2.77 and 2 at 2.91 Å) and 8 Ag at 2.83 to 2.89 Å [cuboctahedron]", "Zn1": "12 Ag at 2.77 to 2.96 Å [cuboctahedron]", "Zn2": "10 Ag at 2.74 to 2.91 Å and 2 Zn at 2.99 Å [cuboctahedron]"}, "lowest_mixture_of_other_formulas": [{"formula": "Ag2Zn", "space_group": "P-62m", "share_of_atoms": 0.9, "formation_energy_eV_per_atom": -0.038, "structure_is_from": "Alexandria"}, {"formula": "Ag", "share_of_atoms": 0.1}], "energy_above_that_mixture_meV_per_atom": 17}, "structure": {"cell": {"a": 14.429, "b": 4.084, "c": 5.66, "beta": 102.27}, "sites": [["Ag", "2a", 0, 0, 0], ["Ag", "4i", 0.2028, 0, 0.6149], ["Ag", "4i", 0.3917, 0, 0.1756], ["Ag", "4i", 0.4055, 0, 0.6826], ["Zn", "2c", 0, 0, 0.5], ["Zn", "4i", 0.1981, 0, 0.1149]], "relaxed_in": "r²SCAN", "before_relaxation": {"source": "a calculated one from the Alexandria database", "space_group": "C2/m", "cell": {"a": 14.517, "b": 4.164, "c": 5.711, "beta": 101.62}, "sites": [["Ag", "2a", 0, 0, 0], ["Ag", "4i", 0.2024, 0, 0.6142], ["Ag", "4i", 0.3914, 0, 0.1751], ["Ag", "4i", 0.4059, 0, 0.6825], ["Zn", "2c", 0, 0, 0.5], ["Zn", "4i", 0.1974, 0, 0.1153]]}}, "notes_on_the_results": {"notes": ["The relaxed crystal is itself among the listed phases, one from Alexandria.", "No lower state came from starting with parallel spins."]}, "run_times": {"relaxation_and_ground_state": ["The learned potential PET-MAD, first guess at the structure, which DFT may not use (10 atoms): 12 s on 4 vCPUs (Intel Xeon).", "r²SCAN single point, 2 runs (10 atoms): 10 s (200 k-points, light settings) and 20 s (72 k-points, spin-polarised) on 4 vCPUs (Intel Xeon).", "r²SCAN single point, 3 runs (10 atoms): from 5 s (200 k-points, spin-polarised, light settings) to 9 s (576 k-points) on 16 vCPUs (AMD EPYC), summing to 19 s.", "r²SCAN relaxation, 2 runs (10 atoms): 12 s (240 k-points, 8 steps) and 23 s (576 k-points, 5 steps) on 16 vCPUs (AMD EPYC).", "r²SCAN single point with band energies (10 atoms, 280 k-points, bands at 404 k-points): 12 s on 16 vCPUs (AMD EPYC).", "Together these used 20 vCPU-minutes."]}}